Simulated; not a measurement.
{"formula": "CdSnO3", "space_group": "R-3", "property": "orbital make-up of the electronic states", "method": {"name": "r²SCAN, with Löwdin's projections of the states", "program": "our DFT code", "known_error": "In our tests on 61 crystals, our DFT code and VASP agreed within 0.05 eV on a centre and 1 point on a share nine times in ten, but another choice of orbitals often changes a share by 10 to 60% of itself, and typically moves a centre by 0.1 eV, or by 0.3 for an early metal's d and 0.7 for a metal's p."}, "notes": ["Our DFT code projects the states on free atoms' orbitals, made orthogonal by Löwdin's method, and our own script averages over energy, so counts and shares are approximate.", "A shell's centre is the mean energy of the middle 80% of its filled states, over all its element's atoms, and its marks are the means around their 10% and 90% points. Its count includes its share of the bonds, so a formally empty shell has one too.", "What a shell has below the lowest energy that is counted, as in the 2s bands of N, O and F, is left out, so its count can be short.", "In our tests against measurement (in arXiv:1505.05245 and arXiv:2007.11150), r²SCAN put the d states of Zn and Cd 1.6 to 3.2 eV too high.", "Energies are from the valence-band top, and states are counted down to −12 eV, or −17 for Cd 4d and Sn 5s. A shell may have gaps between its marks, so its centre is a mean and needn't be a level. Weight in a distant band can pull a mark far out, and the centre too.", "The shares of the highest filled and the lowest empty state are means over any states that are degenerate with them. Those within 0.3 eV can differ, since a flatter band nearby can outweigh that state.", "These states are calculated without spin–orbit coupling, which would split Sn 5p.", "The remaining notes are on the crystal's structure and ground state.", "The gap of an oxide of Zn, Cd, In or tetravalent Sn in r²SCAN is often half the real one."], "caution": "Some of these results are doubtful; see the notes after them.", "structure": {"cell": {"a": 5.476, "c": 15.021}, "sites": [["Cd", "6c", 0, 0, 0.1343], ["Sn", "6c", 0, 0, 0.3458], ["O", "18f", 0.0202, 0.3847, 0.9235]], "relaxed_in": "r²SCAN", "starting_structure": "a calculated one from the Materials Project"}, "values": {"filled_shells": {"Cd 4d": {"electrons_per_atom": 10.0, "centre_eV": -5.96, "lower_mark_eV": -6.5, "upper_mark_eV": -4.1}, "Sn 5s": {"electrons_per_atom": 0.7, "centre_eV": -5.86, "lower_mark_eV": -6.9, "upper_mark_eV": -4.0}, "Sn 5p": {"electrons_per_atom": 0.9, "centre_eV": -3.2, "lower_mark_eV": -5.3, "upper_mark_eV": -1.6}, "O 2p": {"electrons_per_atom": 5.1, "centre_eV": -1.91, "lower_mark_eV": -5.3, "upper_mark_eV": -0.3}}, "shares_within_0.3_eV_of_the_valence_band_top_percent": {"O 2p": 91, "Cd 4d": 7, "the rest": 2}, "shares_within_0.3_eV_of_the_conduction_band_bottom_percent": {"Sn 5s": 24, "O 2p": 7, "Sn 5p": 1, "the rest": 68}, "shares_of_the_highest_filled_state_percent": {"O 2p": 92, "Cd 4d": 7, "the rest": 1}, "shares_of_the_lowest_empty_state_percent": {"Sn 5s": 25, "O 2p": 1, "the rest": 74}}, "ground_state": {"method": "r²SCAN", "program": "our DFT code", "energy_above_hull_meV_per_atom": 1, "magnetic_order": "none"}, "notes_on_the_results": {"notes": ["The rest of the states lies in shells that aren't named, such as most elements' outer s, or in no orbital, as between the atoms. At the conduction-band bottom it is so large that the named shells are a poor description. Most metals' empty p shells aren't projected on, so their neighbours' counts and shares take in part of that weight."]}, "run_times": {"this_property": ["Our DFT code, r²SCAN single point with density of states (10 atoms, 6×6×6 k-mesh, 12×12×12 k-mesh for the density of states): 12 s on 16 vCPUs (AMD EPYC)."]}}